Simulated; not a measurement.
{"material": "amorphous HfTiO₄ on GaP", "family": "amorphous insulators on silicon, germanium and other cubic channels", "design": {"channel": "GaP", "host": "Ti", "guest": "Hf", "share": 0.5, "nitrogen": 0}, "what": "one periodic stack of amorphous HfTiO₄ and GaP(001), with two interfaces", "formula": "Ga48Hf20Ti20O92P40", "method": "A stack is periodic, with two abrupt interfaces on GaP(001), and has no native oxide, interlayer, hydrogen or fixed charge. Both of the channel's faces end in Ga. The insulator has just enough extra anions to take the electrons of the faces' cut bonds. The insulator was melted and quenched between the faces by the learned potential PET-MAD, with every mass set to 25 u, under restraints that keep the channel whole, its back bonds free of anions, the anions apart and the film unpolarised. Then r²SCAN relaxed it for up to about eight steps at one k-point, with the channel's inner planes held, and lined up the two sides by the potentials at their atoms. The insulator's edges are medians over 6 cells of the glass alone, which PET-MAD quenched and r²SCAN relaxed. They are from PBE0 with 1/ε∞ of exact exchange, in one snapshot of PET-MAD's zero-point and 300 K vibrations. The channel's edges are HSE06's at r²SCAN's lattice, with the valence edge raised as spin–orbit coupling raises r²SCAN's. The code is our DFT code, but for the channel's lattice and spin–orbit shift and the glass's ε∞, which are VASP's.", "check_against_measurements": {"summary": "This method failed its check, against internal photoemission from one group on 12 channels and photoemission from seven groups on silicon. Between channels, a change in the insulator's conduction edge over the channel's valence edge was 0.68 eV off (root mean square), where 0.5 was allowed and predicting no change gives 0.70. A change of insulator was 0.69 eV off for electrons, against 0.64, and 0.87 for holes, against 0.92. Without silica, both were about twice as far off as predicting no change. Against internal photoemission, the conduction edges of insulators other than silica lay 0.5 eV too low on silicon, on average, and 0.5 eV too high on germanium. Barriers for holes were 0.7 eV too high on average, and Al₂O₃'s and HfO₂'s on silicon 0.9 to 2.3 eV too high. Nine of the alloy channels weren't compared, SiGe among them. The channel's gap, which the barrier for electrons subtracts, is unchecked, as are the density, the permittivity and the bonds.", "properties": {}}, "caveats": ["The potential feels no long-range field, and it sets where the ions near the interface end up, and so the interface's dipole. Melting eight pairs again in r²SCAN moved their mean barriers by up to 0.7 eV, and the standard errors leave that out.", "A stack has a gap if r²SCAN gives it over 0.3 eV at its one k-point. The others are averaged in, and the mean is unsound if they are the majority.", "By our own rule, a cell is partly crystallised if its cations' strongest Bragg peak is over half a perfect crystal's. Glassy ones have 0.15 to 0.4 of it, and some lie between.", "The hybrid's gaps of these glasses can miss those of real films by about 2 eV either way. Silica's is 9.9 eV against a measured 8.9 (Afanas'ev and Stesmans, 2000)."], "this_stack": {"electron_barrier_ev": 0.841, "hole_barrier_ev": 2.049, "r2scan_gap_at_one_k_point_ev": 2.147}, "mean_of_all_stacks": {"electron_barrier_ev": 0.524, "hole_barrier_ev": 2.368, "percent_with_a_gap": 100.0}, "partly_crystallised": false, "strongest_bragg_peak_of_the_cations": 0.333, "mean_atom_of_the_channel_faces": {"bonds_to_insulator_anions": 2.0, "bonds_to_insulator_cations": 0.188, "bonds_along_the_face": 0.0, "share_with_under_four_bonds": 0.0}, "largest_force_left_ev_angstrom": 0.064, "quench_ps": 14.4, "structure_from_learned_potential": {"lattice_angstrom": [[10.9, 0.0, 0.0], [0.0, 10.9, 0.0], [0.0, 0.0, 31.176]], "sites_fractional": [["Ga", 0.9847, 0.9976, 0.4344], ["Ga", 0.2635, 0.2643, 0.4375], ["Ga", 0.9796, 0.4879, 0.4284], ["Ga", 0.2728, 0.7596, 0.4444], ["Ga", 0.4743, 0.9899, 0.4348], ["Ga", 0.7359, 0.286, 0.4421], ["Ga", 0.4802, 0.4952, 0.4346], ["Ga", 0.7763, 0.7624, 0.4416], ["P", 0.1255, 0.3719, 0.394], ["P", 0.3676, 0.1258, 0.3911], ["P", 0.1275, 0.8733, 0.3982], ["P", 0.3673, 0.6312, 0.3927], ["P", 0.6199, 0.3872, 0.391], ["P", 0.8608, 0.1371, 0.3976], ["P", 0.626, 0.8731, 0.3989], ["P", 0.8749, 0.6352, 0.3895], ["Ga", 0.9954, 0.2461, 0.3508], ["Ga", 0.2456, 0.9966, 0.3498], ["Ga", 0.0064, 0.7548, 0.3493], ["Ga", 0.248, 0.5014, 0.3493], ["Ga", 0.5002, 0.251, 0.3495], ["Ga", 0.7474, 0.0017, 0.3522], ["Ga", 0.5025, 0.7512, 0.351], ["Ga", 0.7505, 0.5046, 0.3484], ["P", 0.125, 0.125, 0.3059], ["P", 0.375, 0.375, 0.3059], ["P", 0.125, 0.625, 0.3059], ["P", 0.375, 0.875, 0.3059], ["P", 0.625, 0.125, 0.3059], ["P", 0.875, 0.375, 0.3059], ["P", 0.625, 0.625, 0.3059], ["P", 0.875, 0.875, 0.3059], ["Ga", 0.0, 0.0, 0.2622], ["Ga", 0.25, 0.25, 0.2622], ["Ga", 0.0, 0.5, 0.2622], ["Ga", 0.25, 0.75, 0.2622], ["Ga", 0.5, 0.0, 0.2622], ["Ga", 0.75, 0.25, 0.2622], ["Ga", 0.5, 0.5, 0.2622], ["Ga", 0.75, 0.75, 0.2622], ["P", 0.125, 0.375, 0.2185], ["P", 0.375, 0.125, 0.2185], ["P", 0.125, 0.875, 0.2185], ["P", 0.375, 0.625, 0.2185], ["P", 0.625, 0.375, 0.2185], ["P", 0.875, 0.125, 0.2185], ["P", 0.625, 0.875, 0.2185], ["P", 0.875, 0.625, 0.2185], ["Ga", 0.0, 0.25, 0.1748], ["Ga", 0.25, 0.0, 0.1748], ["Ga", 0.0, 0.75, 0.1748], ["Ga", 0.25, 0.5, 0.1748], ["Ga", 0.5, 0.25, 0.1748], ["Ga", 0.75, 0.0, 0.1748], ["Ga", 0.5, 0.75, 0.1748], ["Ga", 0.75, 0.5, 0.1748], ["P", 0.125, 0.125, 0.1311], ["P", 0.375, 0.375, 0.1311], ["P", 0.125, 0.625, 0.1311], ["P", 0.375, 0.875, 0.1311], ["P", 0.625, 0.125, 0.1311], ["P", 0.875, 0.375, 0.1311], ["P", 0.625, 0.625, 0.1311], ["P", 0.875, 0.875, 0.1311], ["Ga", 0.006, 0.9959, 0.0863], ["Ga", 0.2584, 0.2439, 0.0868], ["Ga", 0.0045, 0.4967, 0.089], ["Ga", 0.2501, 0.7537, 0.0861], ["Ga", 0.5063, 0.9966, 0.0864], ["Ga", 0.7496, 0.2507, 0.0879], ["Ga", 0.5036, 0.4985, 0.086], ["Ga", 0.7525, 0.7481, 0.0857], ["P", 0.1363, 0.3761, 0.0453], ["P", 0.3846, 0.1206, 0.0409], ["P", 0.1347, 0.8829, 0.039], ["P", 0.3833, 0.6306, 0.044], ["P", 0.635, 0.3762, 0.0398], ["P", 0.8797, 0.1282, 0.0459], ["P", 0.6368, 0.8804, 0.0407], ["P", 0.8847, 0.6195, 0.0449], ["Ga", 0.0023, 0.2574, 0.0054], ["Ga", 0.2889, 0.9818, 0.9916], ["Ga", 0.0145, 0.74, 0.0015], ["Ga", 0.2393, 0.5238, 0.0043], ["Ga", 0.5273, 0.2303, 0.999], ["Ga", 0.7541, 0.0217, 0.9981], ["Ga", 0.4951, 0.769, 0.9988], ["Ga", 0.7952, 0.4742, 0.9997], ["O", 0.51, 0.8999, 0.5569], ["O", 0.7053, 0.31, 0.7868], ["O", 0.7639, 0.7746, 0.8034], ["O", 0.5587, 0.2184, 0.8725], ["Hf", 0.4189, 0.0986, 0.8927], ["O", 0.3862, 0.4216, 0.5456], ["O", 0.5586, 0.2778, 0.5658], ["O", 0.4111, 0.9816, 0.6306], ["O", 0.3435, 0.1234, 0.7646], ["O", 0.2855, 0.0675, 0.9375], ["O", 0.9058, 0.7995, 0.964], ["Ti", 0.1126, 0.8038, 0.7454], ["Ti", 0.1767, 0.3685, 0.8435], ["O", 0.4454, 0.2815, 0.9497], ["Hf", 0.1756, 0.1254, 0.5454], ["O", 0.014, 0.2379, 0.6714], ["Hf", 0.3207, 0.2747, 0.733], ["Ti", 0.8617, 0.3156, 0.6501], ["O", 0.0181, 0.8184, 0.5364], ["Hf", 0.902, 0.4141, 0.9061], ["O", 0.0089, 0.3948, 0.6129], ["Hf", 0.7109, 0.1113, 0.9054], ["O", 0.7893, 0.2752, 0.8877], ["O", 0.2048, 0.8681, 0.7944], ["Hf", 0.1724, 0.6281, 0.9119], ["O", 0.2921, 0.2533, 0.8829], ["O", 0.279, 0.488, 0.8663], ["O", 0.7921, 0.2409, 0.6061], ["O", 0.6338, 0.2697, 0.4884], ["O", 0.281, 0.7201, 0.8677], ["O", 0.7854, 0.105, 0.5311], ["O", 0.773, 0.5127, 0.9429], ["O", 0.0364, 0.066, 0.4875], ["O", 0.059, 0.4546, 0.8148], ["O", 0.2409, 0.9412, 0.5453], ["O", 0.195, 0.2294, 0.5992], ["O", 0.7813, 0.5047, 0.8607], ["Hf", 0.4332, 0.5972, 0.8352], ["Ti", 0.7211, 0.2525, 0.5522], ["O", 0.0706, 0.0233, 0.888], ["O", 0.52, 0.4891, 0.8952], ["Ti", 0.3259, 0.1238, 0.631], ["O", 0.7292, 0.7493, 0.7063], ["O", 0.2803, 0.7641, 0.6289], ["Hf", 0.131, 0.8556, 0.5949], ["O", 0.587, 0.689, 0.9597], ["O", 0.1241, 0.6252, 0.977], ["O", 0.2906, 0.4925, 0.9469], ["O", 0.4162, 0.6864, 0.5653], ["Ti", 0.1414, 0.1563, 0.9133], ["Ti", 0.8413, 0.5238, 0.5061], ["O", 0.4353, 0.2471, 0.6359], ["O", 0.1897, 0.4057, 0.7122], ["O", 0.2323, 0.6662, 0.4932], ["O", 0.0121, 0.7758, 0.6337], ["O", 0.2965, 0.4568, 0.6302], ["Ti", 0.3872, 0.3926, 0.9131], ["Hf", 0.6561, 0.8713, 0.8458], ["Hf", 0.1569, 0.5197, 0.7635], ["Hf", 0.6664, 0.6095, 0.6589], ["Hf", 0.9053, 0.6539, 0.8283], ["Ti", 0.7059, 0.6693, 0.758], ["O", 0.5665, 0.9876, 0.8965], ["O", 0.4915, 0.3204, 0.7249], ["O", 0.8709, 0.8914, 0.4643], ["Hf", 0.9216, 0.8791, 0.9082], ["O", 0.8074, 0.7063, 0.6315], ["O", 0.9648, 0.7813, 0.7184], ["O", 0.8261, 0.5719, 0.7763], ["O", 0.0286, 0.0289, 0.5712], ["O", 0.5648, 0.4869, 0.6241], ["Hf", 0.3733, 0.9632, 0.7852], ["O", 0.5438, 0.9476, 0.8055], ["O", 0.5321, 0.675, 0.7766], ["O", 0.3745, 0.8805, 0.4669], ["O", 0.8311, 0.0191, 0.9445], ["O", 0.3134, 0.596, 0.7836], ["Hf", 0.4537, 0.2578, 0.5118], ["Ti", 0.4032, 0.9699, 0.5249], ["Ti", 0.877, 0.8238, 0.6733], ["O", 0.9201, 0.9855, 0.6679], ["O", 0.5619, 0.7531, 0.6369], ["O", 0.323, 0.9993, 0.8514], ["Ti", 0.6509, 0.3599, 0.7338], ["O", 0.4113, 0.6099, 0.6878], ["Ti", 0.1377, 0.3568, 0.6464], ["O", 0.3989, 0.357, 0.4558], ["O", 0.3898, 0.8506, 0.7346], ["O", 0.6422, 0.1335, 0.9701], ["O", 0.4868, 0.5876, 0.4835], ["Ti", 0.3973, 0.6889, 0.7384], ["O", 0.1096, 0.8012, 0.9171], ["O", 0.9146, 0.3669, 0.9719], ["O", 0.0609, 0.3037, 0.8871], ["O", 0.2435, 0.2169, 0.4935], ["O", 0.6534, 0.5265, 0.7186], ["O", 0.5563, 0.7151, 0.8623], ["O", 0.3803, 0.8579, 0.9714], ["O", 0.8549, 0.4011, 0.457], ["Ti", 0.072, 0.0623, 0.6784], ["O", 0.483, 0.08, 0.4857], ["Ti", 0.2608, 0.6129, 0.6571], ["O", 0.9238, 0.5939, 0.5534], ["Hf", 0.1728, 0.8735, 0.8594], ["O", 0.7907, 0.9904, 0.8651], ["O", 0.519, 0.452, 0.8148], ["Ti", 0.4496, 0.3888, 0.6054], ["O", 0.0807, 0.1685, 0.9644], ["O", 0.1429, 0.6482, 0.5759], ["O", 0.2439, 0.1803, 0.6821], ["O", 0.9956, 0.8138, 0.847], ["O", 0.007, 0.5612, 0.4809], ["Hf", 0.915, 0.9829, 0.5243], ["Hf", 0.9575, 0.59, 0.6177], ["O", 0.1139, 0.9691, 0.7233], ["Ti", 0.374, 0.5871, 0.5253], ["O", 0.2496, 0.3491, 0.7904], ["Hf", 0.6612, 0.6264, 0.9099], ["O", 0.2081, 0.6826, 0.7181], ["O", 0.7527, 0.6475, 0.4838], ["O", 0.8217, 0.4871, 0.6475], ["O", 0.0536, 0.6704, 0.7829], ["O", 0.3669, 0.1257, 0.5551], ["O", 0.7897, 0.7502, 0.8869], ["O", 0.013, 0.565, 0.8886], ["Ti", 0.072, 0.665, 0.5255], ["O", 0.1683, 0.999, 0.6353], ["Hf", 0.653, 0.3623, 0.8432], ["O", 0.7778, 0.404, 0.5387], ["Ti", 0.4457, 0.8225, 0.6087], ["O", 0.1018, 0.5502, 0.6583], ["O", 0.7537, 0.2928, 0.6949]]}, "structure_after_r2scan": {"lattice_angstrom": [[10.9, 0.0, 0.0], [0.0, 10.9, 0.0], [0.0, 0.0, 31.176]], "sites_fractional": [["Ga", 0.9843, 0.9928, 0.435], ["Ga", 0.2619, 0.2591, 0.4372], ["Ga", 0.9768, 0.4809, 0.4288], ["Ga", 0.2706, 0.7526, 0.4447], ["Ga", 0.4732, 0.9839, 0.4353], ["Ga", 0.7349, 0.2779, 0.4425], ["Ga", 0.4796, 0.4897, 0.4355], ["Ga", 0.7753, 0.7563, 0.4418], ["P", 0.1248, 0.369, 0.3939], ["P", 0.3686, 0.1222, 0.3914], ["P", 0.1271, 0.87, 0.3986], ["P", 0.368, 0.6269, 0.3932], ["P", 0.6198, 0.3836, 0.3918], ["P", 0.8613, 0.1329, 0.398], ["P", 0.6255, 0.8695, 0.3993], ["P", 0.8749, 0.631, 0.3899], ["Ga", 0.9942, 0.2444, 0.3506], ["Ga", 0.2449, 0.9951, 0.3498], ["Ga", 0.0048, 0.7529, 0.3494], ["Ga", 0.2471, 0.4998, 0.3494], ["Ga", 0.4993, 0.2496, 0.3496], ["Ga", 0.7464, 0.9993, 0.3522], ["Ga", 0.5013, 0.7496, 0.3511], ["Ga", 0.7489, 0.5024, 0.3486], ["P", 0.125, 0.125, 0.3059], ["P", 0.375, 0.375, 0.3059], ["P", 0.125, 0.625, 0.3059], ["P", 0.375, 0.875, 0.3059], ["P", 0.625, 0.125, 0.3059], ["P", 0.875, 0.375, 0.3059], ["P", 0.625, 0.625, 0.3059], ["P", 0.875, 0.875, 0.3059], ["Ga", 0.0, 0.0, 0.2622], ["Ga", 0.25, 0.25, 0.2622], ["Ga", 0.0, 0.5, 0.2622], ["Ga", 0.25, 0.75, 0.2622], ["Ga", 0.5, 0.0, 0.2622], ["Ga", 0.75, 0.25, 0.2622], ["Ga", 0.5, 0.5, 0.2622], ["Ga", 0.75, 0.75, 0.2622], ["P", 0.125, 0.375, 0.2185], ["P", 0.375, 0.125, 0.2185], ["P", 0.125, 0.875, 0.2185], ["P", 0.375, 0.625, 0.2185], ["P", 0.625, 0.375, 0.2185], ["P", 0.875, 0.125, 0.2185], ["P", 0.625, 0.875, 0.2185], ["P", 0.875, 0.625, 0.2185], ["Ga", 0.0, 0.25, 0.1748], ["Ga", 0.25, 0.0, 0.1748], ["Ga", 0.0, 0.75, 0.1748], ["Ga", 0.25, 0.5, 0.1748], ["Ga", 0.5, 0.25, 0.1748], ["Ga", 0.75, 0.0, 0.1748], ["Ga", 0.5, 0.75, 0.1748], ["Ga", 0.75, 0.5, 0.1748], ["P", 0.125, 0.125, 0.1311], ["P", 0.375, 0.375, 0.1311], ["P", 0.125, 0.625, 0.1311], ["P", 0.375, 0.875, 0.1311], ["P", 0.625, 0.125, 0.1311], ["P", 0.875, 0.375, 0.1311], ["P", 0.625, 0.625, 0.1311], ["P", 0.875, 0.875, 0.1311], ["Ga", 0.0038, 0.9972, 0.0863], ["Ga", 0.2566, 0.2446, 0.0869], ["Ga", 0.0027, 0.4972, 0.0887], ["Ga", 0.2486, 0.7536, 0.0864], ["Ga", 0.5044, 0.9972, 0.0862], ["Ga", 0.7483, 0.2507, 0.0875], ["Ga", 0.5026, 0.4981, 0.0862], ["Ga", 0.7511, 0.7484, 0.0858], ["P", 0.1316, 0.3735, 0.0452], ["P", 0.3796, 0.1196, 0.0411], ["P", 0.1312, 0.8819, 0.0396], ["P", 0.3778, 0.6275, 0.0447], ["P", 0.6303, 0.3738, 0.0397], ["P", 0.8748, 0.1255, 0.0452], ["P", 0.6329, 0.8785, 0.0406], ["P", 0.8798, 0.6178, 0.0446], ["Ga", 0.996, 0.2565, 0.0048], ["Ga", 0.2823, 0.9802, 0.9922], ["Ga", 0.0096, 0.74, 0.002], ["Ga", 0.2331, 0.5219, 0.0045], ["Ga", 0.5212, 0.2276, 0.9984], ["Ga", 0.7481, 0.0186, 0.9971], ["Ga", 0.488, 0.7657, 0.0004], ["Ga", 0.7877, 0.4726, 0.9993], ["O", 0.5027, 0.8859, 0.5571], ["O", 0.6901, 0.3022, 0.7865], ["O", 0.751, 0.7509, 0.8059], ["O", 0.5429, 0.2094, 0.8721], ["Hf", 0.4043, 0.087, 0.8911], ["O", 0.3777, 0.4109, 0.5458], ["O", 0.5517, 0.2685, 0.5654], ["O", 0.4046, 0.9701, 0.6301], ["O", 0.3309, 0.114, 0.7665], ["O", 0.275, 0.0613, 0.9375], ["O", 0.8968, 0.8047, 0.967], ["Ti", 0.1061, 0.7945, 0.7434], ["Ti", 0.1573, 0.3619, 0.843], ["O", 0.4326, 0.2796, 0.9508], ["Hf", 0.1698, 0.1144, 0.5438], ["O", 0.0053, 0.2278, 0.6698], ["Hf", 0.3071, 0.2616, 0.7327], ["Ti", 0.8509, 0.3037, 0.65], ["O", 0.0147, 0.8091, 0.5355], ["Hf", 0.885, 0.4056, 0.9056], ["O", 0.9993, 0.385, 0.6112], ["Hf", 0.6958, 0.1023, 0.9039], ["O", 0.7728, 0.2675, 0.8873], ["O", 0.1868, 0.8588, 0.7943], ["Hf", 0.158, 0.6188, 0.9122], ["O", 0.2763, 0.2441, 0.883], ["O", 0.2607, 0.4784, 0.8664], ["O", 0.7809, 0.2304, 0.6062], ["O", 0.6303, 0.2619, 0.4885], ["O", 0.2656, 0.7101, 0.8676], ["O", 0.7844, 0.1, 0.5306], ["O", 0.7566, 0.5035, 0.9424], ["O", 0.035, 0.0601, 0.4888], ["O", 0.0411, 0.4564, 0.8148], ["O", 0.2368, 0.9296, 0.5455], ["O", 0.1856, 0.219, 0.5988], ["O", 0.7674, 0.4972, 0.8599], ["Hf", 0.4175, 0.5879, 0.8351], ["Ti", 0.7149, 0.2455, 0.5511], ["O", 0.0573, 0.0129, 0.8877], ["O", 0.5028, 0.4811, 0.8955], ["Ti", 0.3189, 0.1112, 0.6301], ["O", 0.7209, 0.7359, 0.7068], ["O", 0.2726, 0.7553, 0.6296], ["Hf", 0.1237, 0.8453, 0.5941], ["O", 0.5723, 0.6736, 0.9626], ["O", 0.1181, 0.6243, 0.9779], ["O", 0.2767, 0.4848, 0.9471], ["O", 0.41, 0.6704, 0.5676], ["Ti", 0.1281, 0.1477, 0.9123], ["Ti", 0.8372, 0.5162, 0.5062], ["O", 0.4266, 0.2359, 0.6355], ["O", 0.1801, 0.3938, 0.7109], ["O", 0.2307, 0.6583, 0.4935], ["O", 0.0022, 0.7657, 0.6321], ["O", 0.2869, 0.4447, 0.6291], ["Ti", 0.3712, 0.3832, 0.9127], ["Hf", 0.6443, 0.858, 0.8459], ["Hf", 0.1432, 0.5093, 0.7612], ["Hf", 0.6577, 0.5969, 0.6588], ["Hf", 0.9038, 0.6326, 0.8253], ["Ti", 0.6961, 0.6541, 0.7576], ["O", 0.5517, 0.9783, 0.8964], ["O", 0.4781, 0.3071, 0.725], ["O", 0.8701, 0.8862, 0.4643], ["Hf", 0.905, 0.8703, 0.9086], ["O", 0.7975, 0.6935, 0.6311], ["O", 0.9575, 0.7723, 0.7166], ["O", 0.82, 0.5568, 0.7732], ["O", 0.0243, 0.0168, 0.5713], ["O", 0.5555, 0.4751, 0.6245], ["Hf", 0.3577, 0.9516, 0.7855], ["O", 0.5273, 0.9325, 0.8059], ["O", 0.5186, 0.6608, 0.7766], ["O", 0.372, 0.8741, 0.467], ["O", 0.8203, 0.0159, 0.943], ["O", 0.2984, 0.5841, 0.7833], ["Hf", 0.4488, 0.2484, 0.5111], ["Ti", 0.3979, 0.9592, 0.5248], ["Ti", 0.8684, 0.8135, 0.6719], ["O", 0.9121, 0.9751, 0.6673], ["O", 0.5527, 0.7425, 0.6385], ["O", 0.3068, 0.9863, 0.8511], ["Ti", 0.6381, 0.3462, 0.7328], ["O", 0.3991, 0.5962, 0.6875], ["Ti", 0.1288, 0.3451, 0.6437], ["O", 0.3961, 0.3522, 0.4566], ["O", 0.3692, 0.8364, 0.7353], ["O", 0.6338, 0.1291, 0.9698], ["O", 0.4857, 0.5787, 0.4855], ["Ti", 0.3847, 0.6745, 0.7383], ["O", 0.0936, 0.7909, 0.9169], ["O", 0.9078, 0.3666, 0.9718], ["O", 0.0445, 0.2939, 0.8857], ["O", 0.2428, 0.2077, 0.4931], ["O", 0.6405, 0.5129, 0.7184], ["O", 0.5384, 0.7056, 0.8628], ["O", 0.3756, 0.857, 0.9731], ["O", 0.8529, 0.3936, 0.4579], ["Ti", 0.0643, 0.0522, 0.6769], ["O", 0.4808, 0.0713, 0.487], ["Ti", 0.2512, 0.6007, 0.6554], ["O", 0.9199, 0.5872, 0.5535], ["Hf", 0.1552, 0.8619, 0.859], ["O", 0.7757, 0.9827, 0.8638], ["O", 0.4988, 0.4389, 0.8161], ["Ti", 0.4416, 0.3769, 0.6045], ["O", 0.0697, 0.1644, 0.9635], ["O", 0.1401, 0.6398, 0.5761], ["O", 0.2358, 0.1666, 0.6818], ["O", 0.9778, 0.7962, 0.8478], ["O", 0.0047, 0.5497, 0.482], ["Hf", 0.9107, 0.9746, 0.524], ["Hf", 0.9478, 0.5783, 0.6173], ["O", 0.1059, 0.9602, 0.7222], ["Ti", 0.3695, 0.5762, 0.5255], ["O", 0.2272, 0.339, 0.7897], ["Hf", 0.6423, 0.6194, 0.911], ["O", 0.196, 0.6667, 0.717], ["O", 0.751, 0.6415, 0.4841], ["O", 0.8139, 0.4751, 0.6484], ["O", 0.0442, 0.6628, 0.7808], ["O", 0.3597, 0.1154, 0.5556], ["O", 0.7609, 0.7542, 0.8934], ["O", 0.998, 0.5549, 0.8899], ["Ti", 0.0693, 0.6553, 0.5255], ["O", 0.1627, 0.9876, 0.6349], ["Hf", 0.6375, 0.3538, 0.843], ["O", 0.772, 0.3981, 0.5397], ["Ti", 0.4379, 0.8096, 0.6086], ["O", 0.0918, 0.5393, 0.6575], ["O", 0.7442, 0.2783, 0.6949]]}, "definitions": "The barrier for holes is the channel's valence edge less the insulator's, and that for electrons is the insulator's conduction edge less the channel's. By our own rule, the glass's valence edge passes over one filled level for every 20 anions, which in oxides usually puts it 0.2 to 0.7 eV under the highest, and with nitrogen can put it further. Its conduction edge passes over up to as many empty levels that are spread over fewer than ten atoms.", "run_times": ["r²SCAN and HSE06 on the channel's crystal in our DFT code (8 atoms): 15 s on 16 vCPUs (AMD EPYC).", "melt, quench and vibrations of the glass with PET-MAD, 6 runs (102 atoms): 2,140 to 2,190 s each on 4 vCPUs (AMD EPYC).", "r²SCAN relaxation of the glass in our DFT code, 6 runs (102 atoms): 198 to 529 s each on 16 vCPUs (AMD EPYC, Intel Xeon).", "levels of the glass in our DFT code, once with HSE06 and twice with dielectric-dependent PBE0, 6 runs (102 atoms): 435 to 1,007 s each on 16 vCPUs (AMD EPYC, Intel Xeon).", "melt and quench of the insulator on the channel with PET-MAD, 10 runs (220 atoms): 542 to 1,390 s each on 16 vCPUs (AMD EPYC, Intel Xeon).", "r²SCAN relaxation of the stack in our DFT code, 10 runs (220 atoms): 219 to 603 s each on 16 vCPUs (AMD EPYC, Intel Xeon)."]}